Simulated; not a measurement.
{"formula": "K3CuF6", "space_group": "P-1", "property": "effective masses", "method": {"name": "r²SCAN without spin–orbit coupling or phonons, as the bare bands' conductivity masses, averaged over each edge's carriers at 300 K", "program": "The DFT code and BoltzTraP2 26.3.1"}, "notes": ["A carrier's mass is the harmonic mean over directions.", "The distance to the next band is the least at one k-point, among the states within 0.1 eV of the edge.", "The moments are held in their order, which a real crystal may have lost at 300 K. Another order, even of nearly the same energy, can halve or double a heavy mass.", "Values are capped at 50 mₑ. A heavier mass is only rough, and the interpolation's noise can make it far too light.", "The remaining notes are on the crystal's structure and ground state.", "r²SCAN can choose the wrong magnetic order, or give one to a crystal that really has none."], "caution": "Some of these results are doubtful; see the notes after them.", "values": {"electron_mass_mₑ": "over 50", "electron_masses_by_direction_mₑ": {"at 2° from a": "over 50", "at 18° from the normal to the ab plane": "over 50", "normal to the ac plane": "over 50"}, "electron_density_of_states_mass_mₑ": 35, "effective_density_of_conduction_states_at_300_K_per_cm3": 5.2e+21, "distance_to_the_next_conduction_band_of_its_spin_eV": 0.0, "hole_mass_mₑ": "over 50", "hole_masses_by_direction_mₑ": {"at 21° from the normal to the bc plane": "over 50", "at 6° from c": "over 50", "at 3° from the normal to the ac plane": "over 50"}, "hole_density_of_states_mass_mₑ": 40, "effective_density_of_valence_states_at_300_K_per_cm3": 6.3e+21, "distance_to_the_next_valence_band_of_its_spin_eV": 0.0}, "structure": {"cell": {"a": 5.935, "b": 5.992, "c": 6.156, "alpha": 62, "beta": 61.7, "gamma": 60.52}, "sites": [["K", "1a", 0, 0, 0], ["K", "2i", 0.2481, 0.2493, 0.2679], ["Cu", "1h", 0.5, 0.5, 0.5], ["F", "2i", 0.2371, 0.3308, 0.6679], ["F", "2i", 0.2436, 0.7831, 0.6449], ["F", "2i", 0.3789, 0.6893, 0.2048]], "relaxed_in": "r²SCAN", "starting_structure": "a calculated one from the Alexandria database"}, "ground_state": {"method": "r²SCAN", "program": "dft", "energy_above_hull_meV_per_atom": 0, "magnetic_order": "antiferromagnetic"}, "notes_on_the_results": {"notes": ["Electrons: 120 mₑ at 2° from a, 480 at 18° from the normal to the ab plane and 7000 normal to the ac plane, with a harmonic mean of 290. Their density-of-states mass, with all bands and valleys, is 35.0 mₑ. At the edge's own wavevector, the next band of its spin lies 0.05 eV higher. Among the states within 0.1 eV of the edge, that vertical distance falls to zero.", "Holes: 140 mₑ at 21° from the normal to the bc plane, 340 at 6° from c and 1200 at 3° from the normal to the ac plane, with a harmonic mean of 270. Their density-of-states mass, with all bands and valleys, is 39.8 mₑ. At the edge's own wavevector, the next band of its spin lies 0.04 eV lower. Among the states within 0.1 eV of the edge, that vertical distance falls to zero.", "The gap of these bands, 2.34 eV, is well under HSE06's, 4.38, but HSE06 can overstate the gaps of such compounds, so either may be the nearer.", "The magnetic cell is twice as large as the crystal's primitive cell. That folds the bands, so the next band can be the same one, brought from another wavevector.", "The interpolation failed our checks on a uniform k-mesh of 168 points, so these masses are from one of 480, with any finer points near the band edges.", "The remaining notes are on the crystal's structure and ground state.", "Without a U, the gap in r²SCAN of a compound with moments on an open d shell can be several times too narrow."], "on_the_method": {"known_error": "We have no test on magnets or on bands as narrow as its electrons' and holes', whose masses depend strongly on the functional, and whose real carriers often hop as small polarons."}}, "run_times": {"this_property": ["r²SCAN single point with band energies, 8 runs (20 atoms, 126 k-points, spin-polarised): from 28 s (bands at 28 k-points) to 2.1 min (bands at 320 k-points) on 16 vCPUs (Intel Xeon), summing to 9.1 min.", "BoltzTraP2, band interpolation and Boltzmann transport, 2 runs (20 atoms, 8 bands): 4 s (242 irreducible k-points) and 6 s (86 irreducible k-points) on 4 vCPUs (Intel Xeon).", "Together these used 2.4 vCPU-hours."]}}